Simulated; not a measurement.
{"formula": "CeZr7O16", "space_group": "P1", "property": "Bader charges", "method": {"name": "r²SCAN, with Bader's analysis of the density", "program": "our DFT code", "known_error": "In our tests on over 100 crystals, our DFT code's and VASP's mean charges of an element differed by 0.01 e in the median, and by about 0.3 e at most, in perchlorates, where our DFT code's match a calculation with all the electrons."}, "notes": ["Sites are numbered by element in the order of the structure's list, and are given only where an element's atoms differ by 0.05 e or more.", "A Bader charge is not an oxidation state: in a salt it's usually smaller, and in an alloy it also counts how the atoms share the space.", "Our own script averages the atoms' charges, and gives any maximum of the density on a bond between two like atoms of a non-metal or metalloid to those atoms.", "The remaining notes are on the crystal's structure and ground state.", "The gap in r²SCAN is typically 20 to 30% too narrow, by our tests."], "structure": {"cell": {"a": 6.885, "b": 7.389, "c": 7.419, "alpha": 90.37, "beta": 116.57, "gamma": 116.52}, "sites": [["Ce", "1a", -0.0019, -0.002, -0.0008], ["Zr", "1a", 0.4169, 0.8922, 0.9698], ["Zr", "1a", 0.4197, 0.4042, 0.4788], ["Zr", "1a", 0.4917, 0.9634, 0.5348], ["Zr", "1a", 0.4988, 0.4643, 0.0404], ["Zr", "1a", 0.9126, 0.9413, 0.4329], ["Zr", "1a", 0.9139, 0.4332, 0.9297], ["Zr", "1a", 0.9942, 0.5048, 0.4961], ["O", "1a", 0.057, 0.2587, 0.4615], ["O", "1a", 0.0682, 0.7476, 0.9614], ["O", "1a", 0.176, 0.8383, 0.6166], ["O", "1a", 0.1923, 0.355, 0.1235], ["O", "1a", 0.2309, 0.5548, 0.8435], ["O", "1a", 0.2342, 0.0664, 0.3636], ["O", "1a", 0.3558, 0.6489, 0.5072], ["O", "1a", 0.3621, 0.1479, 0.9956], ["O", "1a", 0.553, 0.9389, 0.2877], ["O", "1a", 0.5675, 0.4458, 0.7942], ["O", "1a", 0.6716, 0.0864, 0.8689], ["O", "1a", 0.6822, 0.5834, 0.3768], ["O", "1a", 0.7167, 0.812, 0.1022], ["O", "1a", 0.7303, 0.3191, 0.5961], ["O", "1a", 0.8451, 0.9727, 0.6664], ["O", "1a", 0.8582, 0.4761, 0.1791]], "relaxed_in": "r²SCAN", "starting_structure": "a calculated one from the Alexandria database"}, "values": {"mean_charges_e": {"Ce": 2.41, "Zr": 2.68, "O": -1.32}, "charges_of_unlike_sites_e": {"O1": -1.32, "O2": -1.26, "O3": -1.37, "O4": -1.33, "O5": -1.36, "O6": -1.33, "O7": -1.32, "O8": -1.27, "O9": -1.32, "O10": -1.32, "O11": -1.34, "O12": -1.37, "O13": -1.33, "O14": -1.37, "O15": -1.26, "O16": -1.32}, "mean_basin_volumes_Å3": {"Ce": 14.7, "Zr": 10.1, "O": 12.9}}, "ground_state": {"method": "r²SCAN", "program": "our DFT code", "energy_above_hull_meV_per_atom": 31, "magnetic_order": "none"}, "run_times": {"this_property": ["Our DFT code, r²SCAN single point with Bader charges (24 atoms, 150 k-points): 56 s on 16 vCPUs (Intel Xeon)."]}}